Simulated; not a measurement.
{"formula": "LiMg2Ir", "space_group": "Fm-3m", "property": "orbital make-up of the electronic states", "method": {"name": "r²SCAN, with Löwdin's projections of the states", "program": "our DFT code", "known_error": "In our tests on 61 crystals, our DFT code and VASP agreed within 0.05 eV on a centre and 1 point on a share nine times in ten, but another choice of orbitals often changes a share by 10 to 60% of itself, and typically moves a centre by 0.1 eV, or by 0.3 for an early metal's d and 0.7 for a metal's p."}, "notes": ["Our DFT code projects the states on free atoms' orbitals, made orthogonal by Löwdin's method, and our own script averages over energy, so counts and shares are approximate.", "A shell's centre is the mean energy of the middle 80% of its filled states, over all its element's atoms, and its marks are the means around their 10% and 90% points. Its count includes its share of the bonds, so a formally empty shell has one too.", "Energies are from the Fermi level, and states are counted down to −12 eV. A shell may have gaps between its marks, so its centre is a mean and needn't be a level. Weight in a distant band can pull a mark far out, and the centre too.", "Densities of states are of both spins, and are converged to about 5%, except beside narrow peaks and in dips. Those at the Fermi level are averaged over about 0.1 eV, so beside a steep edge they take in its tail.", "These states are calculated without spin–orbit coupling, which would split Ir 5d."], "caution": "Some of these results are doubtful; see the notes after them.", "structure": {"cell": {"a": 6.315}, "sites": [["Li", "4a", 0, 0, 0], ["Mg", "8c", 0.25, 0.25, 0.25], ["Ir", "4b", 0.5, 0.5, 0.5]], "relaxed_in": "r²SCAN", "starting_structure": "a calculated one from the Open Quantum Materials Database"}, "values": {"filled_shells": {"Ir 5d": {"electrons_per_atom": 8.8, "centre_eV": -2.0, "lower_mark_eV": -3.0, "upper_mark_eV": -1.2}}, "states_at_the_fermi_level_per_eV_per_atom": 0.31, "mean_states_per_eV_per_atom_in_ranges_from_the_fermi_level": {"−1.5 to 0 eV": 0.56, "−0.3 to 0 eV": 0.32, "0 to 0.3 eV": 0.29, "0 to 1.5 eV": 0.32}, "shares_at_the_fermi_level_percent": {"Ir 5d": 29, "the rest": 71}, "states_at_the_fermi_level_per_eV_per_atom_of_its_element": {"Ir 5d": 0.36}}, "ground_state": {"method": "r²SCAN", "program": "our DFT code", "energy_above_hull_meV_per_atom": 0, "magnetic_order": "none"}, "notes_on_the_results": {"notes": ["Within 1.5 eV of the Fermi level the density of states, per eV and atom and averaged over about 0.1 eV, is highest (2.09) at −1.45 eV. It stays above half of that from −1.93 to −1.32 eV, which reaches beyond those 1.5 eV. Within 1.5 eV of the Fermi level it is lowest (0.23) at −0.40 eV.", "The rest of the states lies in shells that aren't named, such as most elements' outer s, or in no orbital, as between the atoms. At the Fermi level it is so large that the named shells are a poor description. Most metals' empty p shells aren't projected on, so their neighbours' counts and shares take in part of that weight."]}, "run_times": {"this_property": ["Our DFT code, r²SCAN single point with density of states (4 atoms, 10×10×10 k-mesh, 18×18×18 k-mesh for the density of states): 15 s on 4 vCPUs (Intel Xeon)."]}}